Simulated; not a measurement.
{"formula": "CdZn4S5", "space_group": "P3m1", "property": "self-trapping of a carrier as a small polaron", "of": {"carrier": "hole"}, "method": {"name": "r²SCAN supercell at one k-point, searched from several distortions in PBEsol, with the carrier's self-interaction avoided by taking its energy from an orbital of the distorted, neutral cell and its forces from a run with a twentieth of it, and corrected for the cell's size", "program": "VASP 6.6.1, with our DFT code for the permittivities, and pydefect 0.10.1 for the correction", "known_error": "In 34 cases in oxides and halides, of which only three were free holes, it agreed with measurement on whether a carrier traps itself."}, "notes": ["Only a few of the crystal's bonds and sites were distorted, so a trap elsewhere isn't ruled out.", "The remaining notes are on the crystal's structure and ground state.", "The gap in r²SCAN is typically 20 to 30% too narrow, by our tests."], "values": {"trapping_energy_eV": 0.0}, "structure": {"cell": {"a": 3.864, "c": 31.972}, "sites": [["Cd", "1a", 0, 0, 0], ["Cd", "1a", 0, 0, 0.2094], ["Zn", "1a", 0, 0, 0.4092], ["Zn", "1a", 0, 0, 0.6029], ["Zn", "1a", 0, 0, 0.7966], ["Zn", "1b", "1/3", "2/3", 0.1027], ["Zn", "1b", "1/3", "2/3", 0.3123], ["Zn", "1b", "1/3", "2/3", 0.506], ["Zn", "1b", "1/3", "2/3", 0.6998], ["Zn", "1b", "1/3", "2/3", 0.8932], ["S", "1a", 0, 0, 0.0791], ["S", "1a", 0, 0, 0.2885], ["S", "1a", 0, 0, 0.4822], ["S", "1a", 0, 0, 0.676], ["S", "1a", 0, 0, 0.8697], ["S", "1b", "1/3", "2/3", 0.1754], ["S", "1b", "1/3", "2/3", 0.3854], ["S", "1b", "1/3", "2/3", 0.5791], ["S", "1b", "1/3", "2/3", 0.7728], ["S", "1b", "1/3", "2/3", 0.9659]], "relaxed_in": "r²SCAN", "starting_structure": "a calculated one from the Materials Project"}, "ground_state": {"method": "r²SCAN", "program": "our DFT code", "energy_above_hull_meV_per_atom": 23, "magnetic_order": "none"}, "notes_on_the_results": {"notes": ["The supercell has 180 atoms, and its images lie 11.6 Å apart. In that cell, at one mean-value k-point, away from Γ, VASP relaxed five starting distortions with PBEsol, in which none bound the hole, and then the likeliest that hadn't stayed localised with r²SCAN. In r²SCAN, at that k-point, the undistorted cell's highest filled orbital is 77% on S, 15% on Cd and 8% on Zn, counting only what lies within spheres about the atoms.", "No self-trapped hole was found. Held on a single S (one with 4 Zn neighbours), it costs 0.6 eV more than a free one in PBEsol. From the likeliest other starting structure it spread too far to count as localised in both functionals, even when the forces that it exerts on the atoms were artificially increased. So the trapping energy is given as 0. A large polaron, wider than the cell, isn't ruled out.", "A starting distortion around a single atom was calculated for S, and for no other element. A lower state may have been missed, since the starting structures covered three of the ten sites of S. The valence-band top is mixed with Cd's 4d levels, which r²SCAN puts too high. That favours a free hole, so a hole that would trap itself may have been missed."]}, "run_times": {"this_property": ["Our DFT code, r²SCAN single point (20 atoms, 36 k-points): 11 s on 4 vCPUs (Intel Xeon 6975P-C).", "Our DFT code, r²SCAN DFPT Γ-point phonons, permittivity and Born charges with their ground state (20 atoms, 49 k-points, further k-points of its own for the field's response): 2.2 min on 16 vCPUs (AMD EPYC).", "pydefect, finite-size charge corrections, 3 runs: 5 to 21 s each on 4 vCPUs, summing to 32 s."]}}